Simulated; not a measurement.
{"reaction": "[Fe(H₂O)₆]³⁺ + C₂H₄NO₂⁻ ⇌ [Fe(C₂H₅NO₂)(OH)(H₂O)₄]²⁺ + H₂O", "what": "Binding of C₂H₄NO₂⁻, to give Fe(III) with 1 × glycinate, at a net charge of +2", "ligand": {"name": "glycinate", "as_a_neutral_molecule": "C₂H₅NO₂", "SMILES_without_its_movable_protons,_and_with_its_donors_numbered": "[NH2:1]CC([O-:2])=[O:3]"}, "about": "An equilibrium in water at 25 °C and infinite dilution, of the sort that decides what wet etches, cleans and polishes dissolve and keep in solution. A complex here has one central atom, and is given in its lowest form found, with whatever number of bound waters that has. Ions and ligands are crossed to fill series, so many of these species would really precipitate, polymerise or react further, or form too slowly to be seen, and none of that is considered.", "series": ["Binding of C₂H₄NO₂⁻, to give M(III) with 1 × glycinate, at a net charge of +2", "Binding of L, with a charge of −1, to give Fe(III) with 1 × L, at a net charge of +2", "Binding of C₂H₄NO₂⁻, to give Fe(III) with n × glycinate, at a net charge of +3 − n"], "method": {"solvent": "There are two models of the water, both inside a continuum. The fuller one gives each solute 12 explicit outer waters, beyond any that are bound to its centre. The other has no outer waters. The continuum has no hydrogen bonds, and hydrates small or highly charged ions too weakly, so without outer waters a reaction that neutralises charge is often too favourable by many powers of ten.", "structures": "The learned potential OrbMol-v2, with a cheap continuum and corrections from DFT, searched the number of bound waters, the donors, the protons' places, the shape and the conformation. The lowest forms were then relaxed in B3LYP-D4 by PySCF, in C-PCM water with SMD's radii, with def2-SVP on H to F, def2-TZVP on heavier atoms (less the main groups' f functions), and diffuse functions on N, chalcogens and halogens. They were ranked by their free energy in ωB97M-V, the main method, less 8 kJ/mol for each bound water, which is our estimate of its gain from outer waters. The lowest was given outer waters, as were any close second and any likely form with one or two more bound waters, which may last only among outer ones. The lowest of those was then taken, by that method and the potential's vibrations, or by DFT's own where those were in doubt. It's used in every method. The model with no outer waters uses the form from which that cluster was begun, which needn't be its own lowest. Except under its clusters, a species is described below as it is with no outer waters.", "outer_waters": "The learned potential searched about 250 arrangements of the outer waters on that form, and B3LYP-D4 relaxed the whole of the likeliest cluster in which the solute keeps its protons and ligands. Its vibrations are from one-sided differences of DFT's forces, less the potential's estimate of their anharmonic error. A solute X has the chemical potential of X(H₂O)₁₂, less that of (H₂O)₁₂ at a twelfth of the liquid's concentration. One minimum so stands for the liquid's many arrangements. Bound waters may come off as it relaxes, which leaves more than 12 outer ones, and those further ones are subtracted at water's own chemical potential. The solute's conformation isn't searched again among the waters, so it may keep an inner hydrogen bond that they would really open. A free ligand, or an ion with only water's ligands, usually has the mean of two or three independent searches. Any CCSD(T) value with outer waters is ωB97M-V's, plus what CCSD(T) changes in the reaction without them, in which each proton is for this counted as H₃O⁺ less H₂O. There is none if a species has another form among the waters.", "free_energies": "All methods share the terms for nuclear motion: a rigid rotor with B3LYP-D4's unscaled harmonic vibrations, from differences of its forces, with Grimme's free-rotor entropy for modes under about 100 cm⁻¹. Small imaginary wavenumbers, which waters' nearly free turns often give, count as real. The terms include the spin's multiplicity and the symmetry number, which for a complex and its clusters is that of its donors on the nearest ideal polyhedron, halved if it's chiral and its ligand isn't. A linear complex has the whole molecule's, if that is larger. Other forms, conformers and orbital degeneracy aren't counted. Solutes are at 1 mol/L, and water is the pure liquid.", "stand_ins": "So it searched again, with a closed-shell element standing in for the centre, for the forms of [Fe(C₂H₅NO₂)(OH)(H₂O)₄]²⁺. DFT relaxed both results with the real element, and the second was taken if it was clearly lower or a new form.", "energies": "Final energies are single points by PySCF, in the def2-TZVPD basis with density fitting, in SMD's continuum of water at 25 °C, with SMD18's radii for Br and I and at least 2 Å for each metal. Elements past Kr have def2's scalar-relativistic core potentials, and there is no other relativity, no spin–orbit coupling and no counterpoise correction. The second continuum is C-PCM, with 1.2 times the van der Waals radii (1.32 Å for H, and at least 2.4 Å for metals) and no surface tensions. The values in a vacuum are on the same structures. There most ions with two or more negative charges don't bind their last electrons, which only the basis holds in. Open shells are unrestricted. Several fillings of the centre's open shell were tried where its levels lie close.", "water": "With outer waters, a water molecule's chemical potential is the step from (H₂O)₁₂ to (H₂O)₁₃, by the means of about 16 searches of each. Without them, it's that of one molecule in the continuum, at 55.34 mol/L.", "properties": "Charges, spins and Wiberg's bond orders are of ωB97M-V's orbitals in SMD, in intrinsic atomic orbitals that are built on the free atoms' Hartree–Fock orbitals. The frontier levels are that calculation's too, where the lowest empty one is often a diffuse state, and the dipole is about the centre of mass.", "tests": "Of 464 species that were searched again with twice the starts, 13 came out over 14 kJ/mol lower with outer waters, which is 2.5 powers of ten in a constant, and 13 as much higher. The largest fall was 25 kJ/mol. Of 925 searches of outer waters on ions that had several, 1 ended over 25 kJ/mol above their middle one, or the lower of two. Such a stray is left out, but wouldn't be noticed in a complex with a ligand, which nearly always has only one. In 189 reactions with no outer waters, ωB97M-V/def2-QZVPPD was 2.9 kJ/mol from the main method on average (4.2% of their free energies' mean size). In 189 reactions with no outer waters, ωB97M-V by Psi4 was 0.9 kJ/mol from the main method on average (1.3% of their free energies' mean size).", "runs": "The runs below include those on rival forms, whose warnings needn't apply to the forms that are used."}, "results": [{"model": "with 12 outer waters", "equation": "[Fe(H₂O)₆]³⁺ + C₂H₄NO₂⁻ ⇌ [Fe(C₂H₅NO₂)(OH)(H₂O)₄]²⁺ + H₂O", "known_error": "Against 553 binding constants that were measured, or follow from measured constants, ωB97M-V's values with 12 outer waters were 2.5 powers of ten off on average (50% of their mean size), with a mean error of +1.8. The other methods' average misses were: PBE0-D3(BJ) 3.3, r²SCAN-D4 2.9, CCSD(T) 2.5 (on 131). Between like-charged cases that differ only in the ion or the ligand, the 2741 changes were off by 67% of their measured mean size, and 92% of the 1754 of a power of ten or more had the right sign. Within one oxidation state, the 2708 changes were off by 67% of their measured mean size, and 92% of the 1736 of a power of ten or more had the right sign. The check of ωB97M-V, whose marks were 2 powers of ten, 50% and 85%, was missed. For the 172 with a ligand that we class, like this one, as binding by two donors, the mean error was +2.3, with a standard deviation of 1.8. For the 51 with this case's charges, the mean error was +0.3, with a standard deviation of 2.1. For the 19 with this ion, the mean error was +2.4, with a standard deviation of 4.2. For the 20 with this ligand, the mean error was +0.5, with a standard deviation of 1.9.", "scatter": "Independent searches of one solute's outer waters scatter by about 6 kJ/mol, which here is a standard deviation of about 1.3 in the value.", "log₁₀ K of binding": {"ωB97M-V": 9.8, "PBE0-D3(BJ)": 10.0, "r²SCAN-D4": 10.1}, "agreement": "The 3 methods agree in sign, and span 0.3, or 3% of ωB97M-V's value. They share the structures and the model of the water, whose errors aren't in that spread."}, {"model": "with no outer waters", "equation": "[Fe(H₂O)₆]³⁺ + C₂H₄NO₂⁻ ⇌ [Fe(C₂H₅NO₂)(OH)(H₂O)₄]²⁺ + H₂O", "known_error": "Against 553 binding constants that were measured, or follow from measured constants, ωB97M-V's values with no outer waters were 9.3 powers of ten off on average (185% of their mean size), with a mean error of +9.3. The other methods' average misses were: PBE0-D3(BJ) 10.0, r²SCAN-D4 10.1, LC-ωPBE-D3(BJ) 10.4, CCSD(T) 9.1 (on 188). Between like-charged cases that differ only in the ion or the ligand, the 2741 changes were off by 121% of their measured mean size, and 93% of the 1754 of a power of ten or more had the right sign. Within one oxidation state, the 2708 changes were off by 120% of their measured mean size, and 93% of the 1736 of a power of ten or more had the right sign. The check of ωB97M-V, whose marks were 2 powers of ten, 50% and 85%, was missed. For the 172 with a ligand that we class, like this one, as binding by two donors, the mean error was +9.8, with a standard deviation of 4.6. For the 51 with this case's charges, the mean error was +10.5, with a standard deviation of 5.4. For the 19 with this ion, the mean error was +18.2, with a standard deviation of 9.7. For the 20 with this ligand, the mean error was +7.0, with a standard deviation of 3.0.", "log₁₀ K of binding": {"ωB97M-V": 24.3, "PBE0-D3(BJ)": 25.6, "r²SCAN-D4": 27.4, "LC-ωPBE-D3(BJ)": 25.6}, "agreement": "The 4 methods agree in sign, and span 3.1, or 13% of ωB97M-V's value. They share the structures and the model of the water, whose errors aren't in that spread.", "in_another_continuum": {"ωB97M-V in C-PCM": 36.0}}], "free_energy's_parts_kJ_per_mol": {"ωB97M-V energy in a vacuum": -1473.1, "ωB97M-V SMD solvation": 1317.3, "B3LYP-D4 nuclear motion, with spin and symmetry": 17.3, "total with no outer waters": -138.5, "ωB97M-V change to the model with outer waters": 82.6, "total with 12 outer waters": -55.9}, "species": [{"species": "[Fe(H₂O)₆]³⁺", "spin": "sextet", "spins_tried": ["sextet"], "ωB97M-V_⟨S²⟩": 8.754, "coordination_number": 6, "shape": "octahedral", "bonds_to_the_centre": [{"donor": "H₂O", "B3LYP-D4_lengths_Å": [2.031, 2.032, 2.033, 2.034, 2.035, 2.036], "ωB97M-V_bond_orders": [0.27, 0.26, 0.27, 0.27, 0.27, 0.27]}], "ωB97M-V_charges_e": {"Fe": 2.03, "H₂O, on average": 0.16}, "ωB97M-V_spin_on_the_centre": 4.42, "most_positive_proton": {"on": "O", "ωB97M-V_charge_e": 0.46, "B3LYP-D4_bond_length_Å": 0.974}, "ωB97M-V_levels_eV": {"highest filled": -12.939, "lowest empty": -2.692}, "ωB97M-V_dipole_D": 3.85, "ωB97M-V_SMD_solvation_energy_kJ_per_mol": -1959.8, "B3LYP-D4_zero_point_energy_kJ_per_mol": 389.2, "symmetry_number": 24, "searched": {"relaxations by the learned potential": 264, "constitutions ranked by DFT": 7, "forms that DFT began to relax": 4}, "its_clusters_with_outer_waters": [{"hydrogen_bonds_given_to_the_outer_waters": 12, "hydrogen_bonds_taken_from_them": 2, "ωB97M-V_charge_on_them_e": 1.03, "B3LYP-D4_bonds_to_the_centre_Å": {"H₂O": [2.023, 2.024, 2.038, 2.044, 2.055, 2.057]}, "ωB97M-V_chemical_potential_less_that_with_no_outer_waters_kJ_per_mol": -102.1}, {"hydrogen_bonds_given_to_the_outer_waters": 12, "hydrogen_bonds_taken_from_them": 1, "ωB97M-V_charge_on_them_e": 1.04, "B3LYP-D4_bonds_to_the_centre_Å": {"H₂O": [2.01, 2.022, 2.025, 2.03, 2.066, 2.083]}, "ωB97M-V_chemical_potential_less_that_with_no_outer_waters_kJ_per_mol": -101.3}, {"hydrogen_bonds_given_to_the_outer_waters": 12, "hydrogen_bonds_taken_from_them": 1, "ωB97M-V_charge_on_them_e": 1.06, "B3LYP-D4_bonds_to_the_centre_Å": {"H₂O": [2.021, 2.022, 2.025, 2.046, 2.066, 2.074]}, "ωB97M-V_chemical_potential_less_that_with_no_outer_waters_kJ_per_mol": -102.6}]}, {"species": "C₂H₄NO₂⁻", "spin": "singlet", "most_positive_proton": {"on": "N", "ωB97M-V_charge_e": 0.298, "B3LYP-D4_bond_length_Å": 1.021}, "ωB97M-V_most_negative_donor's_charge_e": -0.8, "ωB97M-V_levels_eV": {"highest filled": -9.152, "lowest empty": 1.204}, "ωB97M-V_dipole_D": 8.14, "ωB97M-V_SMD_solvation_energy_kJ_per_mol": -314.9, "B3LYP-D4_zero_point_energy_kJ_per_mol": 174.2, "symmetry_number": 1, "searched": {"relaxations by the learned potential": 132, "constitutions ranked by DFT": 1, "forms that DFT began to relax": 1}, "its_clusters_with_outer_waters": [{"hydrogen_bonds_given_to_the_outer_waters": 0, "hydrogen_bonds_taken_from_them": 6, "ωB97M-V_charge_on_them_e": -0.44, "ωB97M-V_chemical_potential_less_that_with_no_outer_waters_kJ_per_mol": -21.5}, {"hydrogen_bonds_given_to_the_outer_waters": 0, "hydrogen_bonds_taken_from_them": 6, "ωB97M-V_charge_on_them_e": -0.46, "ωB97M-V_chemical_potential_less_that_with_no_outer_waters_kJ_per_mol": -17.7}, {"hydrogen_bonds_given_to_the_outer_waters": 0, "hydrogen_bonds_taken_from_them": 5, "ωB97M-V_charge_on_them_e": -0.42, "ωB97M-V_chemical_potential_less_that_with_no_outer_waters_kJ_per_mol": -10.9}]}, {"species": "[Fe(C₂H₅NO₂)(OH)(H₂O)₄]²⁺", "spin": "sextet", "spins_tried": ["sextet"], "ωB97M-V_⟨S²⟩": 8.757, "coordination_number": 6, "shape": "octahedral", "opposite_each_other": ["H₂O and H₂O", "H₂O and OH", "H₂O and carboxyl O of C₂H₅NO₂"], "bonds_to_the_centre": [{"donor": "carboxyl O of C₂H₅NO₂", "B3LYP-D4_lengths_Å": [2.015], "ωB97M-V_bond_orders": [0.29]}, {"donor": "OH", "B3LYP-D4_lengths_Å": [1.841], "ωB97M-V_bond_orders": [0.68]}, {"donor": "H₂O", "B3LYP-D4_lengths_Å": [2.075, 2.108, 2.12, 2.203], "ωB97M-V_bond_orders": [0.24, 0.2, 0.2, 0.15]}], "ωB97M-V_charges_e": {"Fe": 1.91, "C₂H₅NO₂": 0.29, "H₂O, on average": 0.09, "OH": -0.57}, "ωB97M-V_spin_on_the_centre": 4.31, "the_ligands'_movable_protons_are_on": {"amine N": 1}, "most_positive_proton": {"on": "O", "ωB97M-V_charge_e": 0.446, "B3LYP-D4_bond_length_Å": 0.972}, "ωB97M-V_levels_eV": {"highest filled": -10.878, "lowest empty": -1.366}, "ωB97M-V_dipole_D": 17.94, "ωB97M-V_SMD_solvation_energy_kJ_per_mol": -926.6, "B3LYP-D4_zero_point_energy_kJ_per_mol": 510.7, "symmetry_number": 1, "searched": {"relaxations by the learned potential": 880, "constitutions ranked by DFT": 111, "forms that DFT began to relax": 35}, "other_forms": [{"form": "[Fe(C₂H₄NO₂)(H₂O)₄]²⁺", "spin": "sextet", "shape": "octahedral", "donors": {"amine N of C₂H₄NO₂": 1, "carboxyl O of C₂H₄NO₂": 1, "H₂O": 4}, "free_energy_above_it_with_no_outer_waters_kJ_per_mol": {"ωB97M-V": 11.4, "PBE0-D3(BJ)": 11.3, "r²SCAN-D4": 21.7, "LC-ωPBE-D3(BJ)": 7.9}}, {"form": "[Fe(C₂H₅NO₂)(OH)(H₂O)₃]²⁺", "spin": "sextet", "shape": "octahedral", "donors": {"carboxyl O of C₂H₅NO₂": 2, "H₂O": 3, "OH": 1}, "the_ligands'_movable_protons_are_on": {"amine N": 1}, "free_energy_above_it_with_no_outer_waters_kJ_per_mol": {"ωB97M-V": 11.8, "PBE0-D3(BJ)": 14.1, "r²SCAN-D4": 14.4, "LC-ωPBE-D3(BJ)": 8.8}}], "B3LYP-D4_harmonic_wavenumbers_cm⁻¹": "18i 6 40 63 80 98 114 119 125 132 157 161 176 186 199 202 204 220 238 262 297 340 363 376 386 424 441 454 529 540 590 598 611 616 622 648 674 884 887 965 1042 1101 1106 1333 1365 1401 1456 1489 1560 1564 1573 1578 1582 1584 1637 3073 3108 3175 3410 3491 3493 3729 3739 3744 3774 3785 3804 3819 3820", "B3LYP-D4_atoms_Å": "Fe 0.000 0.000 0.000; N 1.034 -2.599 -3.652; C 0.491 -3.480 -2.587; C 0.116 -2.705 -1.335; O 0.353 -1.448 -1.356; O -0.379 -3.336 -0.385; H 1.304 -3.151 -4.478; H 0.343 -1.899 -3.958; H -0.395 -3.996 -2.978; H 1.252 -4.230 -2.334; O -0.553 -1.430 1.398; O 0.169 1.415 -1.570; O -0.825 1.506 1.223; O 1.708 0.248 0.641; O -2.110 -0.089 -0.628; H 1.868 -2.084 -3.334; H -0.598 -2.293 0.884; H -1.417 -1.298 1.822; H 0.121 1.045 -2.468; H -0.468 2.150 -1.547; H -0.248 2.243 1.481; H -1.675 1.893 0.952; H 2.291 0.899 0.218; H -2.275 0.219 -1.534; H -2.498 -0.979 -0.582", "its_clusters_with_outer_waters": [{"hydrogen_bonds_given_to_the_outer_waters": 11, "hydrogen_bonds_taken_from_them": 4, "ωB97M-V_charge_on_them_e": 0.53, "B3LYP-D4_bonds_to_the_centre_Å": {"carboxyl O of C₂H₅NO₂": [1.986], "OH": [1.866], "H₂O": [2.053, 2.111, 2.125, 2.207]}, "ωB97M-V_chemical_potential_less_that_with_no_outer_waters_kJ_per_mol": -45.2}], "the_first_cluster's_B3LYP-D4_atoms_Å": "Fe 0.000 0.000 0.000; N 1.186 -3.375 -2.540; C 0.501 -4.047 -1.414; C -0.009 -3.032 -0.404; O 0.049 -1.822 -0.787; O -0.442 -3.411 0.703; H 1.564 -4.079 -3.210; H 0.545 -2.735 -3.049; H -0.347 -4.633 -1.797; H 1.201 -4.736 -0.923; O -0.604 -0.913 1.822; O 0.193 0.664 -1.995; O -0.336 1.847 0.832; O 1.826 0.016 0.380; O -2.153 -0.014 -0.483; H 1.974 -2.779 -2.187; H -0.659 -1.883 1.631; H -1.508 -0.628 2.101; H -0.156 0.006 -2.660; H -0.166 1.566 -2.218; H 0.187 2.613 0.469; H -1.257 2.175 1.009; H 2.344 0.831 0.206; H -2.479 0.825 -0.905; H -2.680 -0.099 0.346; O -0.580 -1.298 -3.665; H -0.745 -1.115 -4.602; H -1.449 -1.594 -3.285; O 2.848 0.842 -2.860; H 1.888 0.792 -2.646; H 2.902 1.190 -3.763; O -0.599 3.197 -2.363; H 0.018 3.583 -1.692; H -0.416 3.646 -3.202; O -2.843 -1.966 -2.327; H -2.638 -1.331 -1.602; H -2.762 -2.843 -1.922; O 3.280 2.273 -0.582; H 4.193 2.528 -0.385; H 3.292 1.849 -1.475; O 3.151 -1.619 -1.457; H 3.239 -0.913 -2.127; H 2.676 -1.151 -0.727; O -2.865 2.685 1.258; H -3.019 3.566 1.631; H -3.107 2.733 0.302; O -3.123 0.092 2.079; H -3.189 1.071 1.992; H -3.944 -0.216 2.491; O 1.083 3.796 -0.321; H 1.234 4.648 0.115; H 1.971 3.362 -0.421; O -3.015 2.364 -1.439; H -3.739 2.446 -2.078; H -2.219 2.777 -1.856; O 2.208 -5.405 -4.258; H 1.585 -5.687 -4.947; H 3.011 -5.157 -4.745; O -0.434 -6.086 1.446; H -0.450 -5.147 1.153; H -1.133 -6.514 0.930"}], "run_times": ["a search by a learned potential (OrbMol-v2, with a cheap continuum), with single points by B3LYP-D4 in C-PCM water in PySCF, 5 runs (3 to 28 atoms): 18 to 843 s each on 8 vCPUs (AMD EPYC, Intel Xeon).", "relaxation of the likeliest forms by B3LYP-D4 in C-PCM water, in PySCF (22 atoms): 554 s on 8 vCPUs (AMD EPYC).", "a search by a learned potential (OrbMol-v2, with a cheap continuum), with single points and forces by B3LYP-D4 in C-PCM water in PySCF, 3 runs (22 to 28 atoms): 166 to 1,536 s each on 8 vCPUs (AMD EPYC, Intel Xeon).", "relaxation of the likeliest forms by B3LYP-D4 in C-PCM water, in PySCF, 2 runs (3 to 9 atoms): 17 to 30 s each on 4 vCPUs (AMD EPYC).", "vibrations by B3LYP-D4 in C-PCM water, in PySCF, 2 runs (3 to 9 atoms): 5 to 64 s each on 4 vCPUs (AMD EPYC, Intel Xeon).", "def2-TZVPD single points in PySCF, in four functionals in SMD water, and in ωB97M-V also in C-PCM and a vacuum, 12 runs (3 to 25 atoms): 11 to 1,588 s each on 4 vCPUs (AMD EPYC, Intel Xeon).", "vibrations by B3LYP-D4 in C-PCM water, in PySCF, 4 runs (19 to 25 atoms): 302 to 1,146 s each on 16 vCPUs (AMD EPYC, Intel Xeon).", "a search of outer waters by a learned potential (OrbMol-v2, with a cheap continuum), 7 runs (45 to 61 atoms): 724 to 1,110 s each on 32 vCPUs (AMD EPYC).", "relaxation with outer waters by B3LYP-D4 in C-PCM water, in PySCF, 6 runs (45 to 55 atoms): 525 to 1,444 s each on 16 vCPUs (AMD EPYC, Intel Xeon).", "vibrations with outer waters by B3LYP-D4 in C-PCM water, in PySCF, 17 runs (45 to 61 atoms): 1,414 to 2,462 s each on 32 vCPUs (AMD EPYC, Intel Xeon).", "def2-TZVPD single points in PySCF, in three functionals in SMD water, 6 runs (45 to 55 atoms): 602 to 1,897 s each on 16 vCPUs (AMD EPYC).", "relaxation of the likeliest forms by B3LYP-D4 in C-PCM water, in PySCF, 4 runs (25 to 28 atoms): 670 to 1,432 s each on 16 vCPUs (AMD EPYC, Intel Xeon).", "a search by a learned potential (OrbMol-v2, with a cheap continuum and a closed-shell stand-in for the centre), with single points and forces by B3LYP-D4 in C-PCM water in PySCF (25 atoms): 1,094 s on 8 vCPUs (AMD EPYC).", "relaxation with outer waters by B3LYP-D4 in C-PCM water, in PySCF (61 atoms): 1,219 s on 32 vCPUs (AMD EPYC).", "def2-TZVPD single points in PySCF, in three functionals in SMD water (61 atoms): 1,507 s on 32 vCPUs (AMD EPYC)."]}